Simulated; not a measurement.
{"property": "binding of a point defect to a dislocation", "host": "AlSb", "host_structure": "zinc-blende", "dislocation": "30° Shockley partial", "burgers_vector": "1/6⟨112⟩, 2.52 Å long", "line": "⟨110⟩", "glide_plane": "{111}", "core": "Al core", "form": "glide set, with its core atoms paired along the line", "defect": "As in place of Sb", "series": ["Substitutes for Sb, and its vacancy, at the 30° Shockley partial (Al core) in AlSb, by defect", "As in place of Sb at the dislocations of AlSb, by dislocation"], "definition": "The defect's energy in the perfect crystal less that at its best place found at the core, each over the same cell without it, so that a positive value means attraction. The defect is defined by the atoms added and removed, and may take any shape. The main value has the Fermi level at the middle of each method's own gap, and on each side the charge that HSE06 makes stable there, among those found. The cores' own bands keep their filling.", "cell": "A periodic cell of 576 atoms, 17.5 Å long along the line, has two straight dislocations of opposite sign, joined by a ribbon of intrinsic stacking fault. Each lies 21 Å from the nearest other, and the cell was strained to cancel its mean stress, except along the line. The two cores are chemically unlike, and can carry opposite charges, which shifts each one's electrostatic potential. One dislocation takes the defect.", "method": "Plane-wave PAW DFT in our DFT code, at 0 K, with no vibrations or spin–orbit coupling. Every run has a cutoff of 330 eV (the middle of its fade, and below the program's default for many elements), with our DFT code's larger frozen core for Sb, and Gaussian smearing of 0.01 eV. r²SCAN relaxed the structures, at its own lattice. The values in HSE06 and a dielectric-dependent r²SCAN hybrid (9.7% exact exchange, which is 1/ε∞ in r²SCAN) are single points on those. Each supercell's energy follows our DFT code's search for lower electronic states, magnetic ones included. The reference is a perfect supercell of 576 atoms with the same length along the line. Forces are under 0.02 eV/Å, at the k-point (¼, ¼, ¼). Charged cells have Kumagai and Oba's correction, with r²SCAN's static permittivity (a mean of 11.6), and the two cells are aligned by the potential at the atoms farthest from the cores. A charge counts only where our own test finds its carriers bound to the defect, and not spread through the cell or along a core. A carrier that only a hybrid's own relaxation would trap is missed.", "search": "At the core the learned potential PET-MAD made 68 relaxations, from unlike sites and from random leaps. At each charge of the main search another learned potential relaxed 48 starts. DFT relaxed 20 structures: the lowest of those and some sites picked for their strain or bonding, and at other charges its own lowest and some with a bond opened. The perfect crystal was searched likewise, with 3 in DFT.", "known_errors": "This kind of calculation missed its small check against measurements. In Si, r²SCAN binds neutral O 44% and neutral B 90% more strongly than measured, and neutral Au 53% more weakly, though measurements average over sites. A weaker check of sites, mostly against images of nitride alloys, passed with 9 of 10: in eight cases in GaN, AlN and diamond (four from one experiment) r²SCAN puts the solute on the observed side of the core, as its size alone would, and in GaN it picks the dislocation that gathers more Al, but not the one that gathers more Mg. Binding energies in other hosts, and the charge levels, are unchecked. In 15 repeats, a cell with 1.8 times the atoms changed r²SCAN's binding by 0.025 eV (3%) on average, and by up to 0.08 eV (20%) for a charged dopant in GaAs. In 5, a longer line changed it by 0.016 eV (1%) on average. In 29 random cases, two searches from different seeds, one twice as wide and neither with exchanges of atoms, gave main values within 0.05 eV in 25. For a vacancy and an interstitial in SiC they differed by 0.6 and 0.7 eV (19 and 66%). In 6 cases the energy at some charge differed by over 0.1 eV, so the other charges and the levels are less sure. On 67 bindings in 14 semiconductors, r²SCAN in VASP differed by 0.024 eV (2%) on average, and at most by 0.18 eV (43%), for Cu in InP. That leaves out five in which VASP ended in another spin state, and those in which it gave no value. In 58 tests of r²SCAN, PBEsol and RPBE on small cells, these settings gave forces within 0.5% of those at 600 eV with the default cores.", "charge": {"at_the_core": 0, "in_the_perfect_crystal": 0}, "binding_energy_eV": {"r²SCAN": 0.15, "HSE06": 0.15, "dielectric-dependent r²SCAN hybrid": 0.15}, "by_charge": {"+2": {"r²SCAN at the core": "4 Al at 2.43–2.54 Å, 0.0 μB, but not stable while the clean core is neutral, so the core itself may hold these carriers", "r²SCAN in the perfect crystal": "leaves holes in a band"}, "+1": {"r²SCAN at the core": "4 Al at 2.47–2.51 Å, 1.0 μB, but not stable while the clean core is neutral, so the core itself may hold these carriers", "r²SCAN in the perfect crystal": "not calculated"}, "0": {"r²SCAN at the core": "4 Al at 2.47–2.51 Å, 0.0 μB", "r²SCAN in the perfect crystal": "4 Al at 2.52 Å, 0.0 μB", "binding_eV": {"r²SCAN": 0.15, "HSE06": 0.15}}, "−2": {"r²SCAN at the core": "changes the other dislocation's bonds, probably by passing carriers to it", "r²SCAN in the perfect crystal": "leaves electrons in a band"}}, "charge_levels": {"about": "Transitions between the charges that count, in eV above the perfect crystal's valence edge, so with no shallow, hydrogen-like ones. HSE06 has only the charges that r²SCAN makes stable, or nearly so, in or near its gap, at the core or in the crystal. The core's are given only within the window in which the clean core stays neutral, as judged by the clean array's bands and by opening a bond to trap two carriers.", "r²SCAN": {"crystal's_gap": 1.52, "in_the_perfect_crystal": "none found", "window": [0.14, 1.0], "at_the_core": "none found", "binding_eV_with_the_Fermi_level_at_the_window's_ends": [0.15, 0.15]}, "HSE06": {"crystal's_gap": 1.79, "in_the_perfect_crystal": "none found", "window": [0.28, 1.35], "at_the_core": "none found", "binding_eV_with_the_Fermi_level_at_the_window's_ends": [0.16, 0.15]}}, "by_place": {"about": "r²SCAN's binding at each unlike place that it relaxed, with the charge 0 there and in the perfect crystal.", "columns": ["x from the core's middle (Å)", "y", "the clean site's volume (% over the crystal's)", "nearest atoms", "binding (eV)"], "rows": [[0.1, 3.1, -0.2, "4 Al at 2.47–2.51 Å", 0.15], [0.1, 3.1, 0.3, "4 Al at 2.47–2.52 Å", 0.14], [-1.2, 6.6, -2.4, "4 Al at 2.48–2.51 Å", 0.14], [2.4, -0.6, 0.7, "4 Al at 2.48–2.53 Å", 0.05], [9.6, -11.4, 0.0, "4 Al at 2.52 Å", 0.0, "between the dislocations"], [2.2, -0.6, 9.5, "4 Al at 2.52–2.57 Å", -0.15], [-0.5, -4.1, 3.7, "4 Al at 2.49–2.63 Å", -0.21]]}, "structures_in_r²SCAN": {"about": "Of the main states. Atoms are given in Å from the guest, with z along the line, and at the core y normal to {111}. The crystal's nearest neighbours are 2.68 Å apart. A Löwdin charge depends on its basis, and suits only a comparison of the two places.", "clean_core": {"period_ang": 8.74, "in_8.74_ang_of_line": {"rings_of_3_4_5_or_7_atoms": {"5": 3}, "atoms_without_their_four_usual_neighbours": {"Al bonded to 1 Al and 3 Sb": 2}}, "shortest_and_longest_bonds_ang": {"Al–Sb": [2.63, 2.77], "Al–Al": [2.62, 2.62]}, "least_and_greatest_bond_angle_deg": [86, 129]}, "at_the_core": {"ang_from_the_core's_middle": 3.1, "side": "the extra half-plane's (compressed)", "clean_site's_Voronoi_volume_percent_over_the_crystal's": -0.2, "clean_site's_neighbours": {"Al": 4}, "nearest_atoms": "4 Al at 2.47–2.51 Å", "ang_off_its_site": 0.03, "host_atoms_that_moved_over_0.3_bonds": 0, "Lowdin_charge_e": -0.29, "moment_added_to_the_cell_muB": 0.0, "atoms": ["As 0.00 0.00 0.00", "Al -1.13 0.73 -2.08", "Al 2.35 0.76 -0.19", "Al -1.13 0.86 2.07", "Al -0.01 -2.39 0.74", "Sb 3.68 -0.18 1.91", "Sb -3.64 -0.15 -2.01", "Al 0.05 -2.52 3.36", "Sb 2.09 -3.64 -0.47", "Sb -1.21 3.41 -2.19", "Sb 2.52 3.43 -0.17", "Sb 0.04 -0.01 4.28", "Sb -1.23 3.50 2.14", "Sb -3.60 -0.17 2.32", "Sb -2.29 -3.69 0.28", "Sb 0.04 -0.05 -4.38", "Sb 3.67 -0.13 -2.40"]}, "in_the_perfect_crystal": {"nearest_atoms": "4 Al at 2.52 Å", "ang_off_its_site": 0.0, "host_atoms_that_moved_over_0.3_bonds": 0, "Lowdin_charge_e": -0.29, "moment_added_to_the_cell_muB": 0.0, "relaxation_volume_from_the_cell's_pressure_ang3": -14.6, "atoms": ["As 0.00 0.00 0.00", "Al 0.00 -2.52 0.00", "Al 2.37 0.84 0.00", "Al -1.19 0.84 -2.06", "Al -1.19 0.84 2.06", "Sb -1.25 3.53 -2.16", "Sb -1.25 3.53 2.16", "Sb -3.74 0.00 2.16", "Sb -3.74 0.00 -2.16", "Sb 1.25 -3.53 2.16", "Sb 3.74 0.00 2.16", "Sb -2.49 -3.53 0.00", "Sb 2.50 3.53 0.00", "Sb 1.25 -3.53 -2.16", "Sb 3.74 0.00 -2.16", "Sb 0.00 0.00 -4.33", "Sb 0.00 0.00 4.33"]}}, "run_times": ["r²SCAN relaxation of the host alone in the dipole's cell, with a search for lower electronic states, in our DFT code (576 atoms): 37 s on one H100.", "a search of a defect's sites and shapes, with the learned potential PET-MAD, 2 runs (576 atoms): 162 to 184 s each on 16 vCPUs (AMD EPYC).", "r²SCAN relaxation of the defect in the dipole's cell, with a search for lower electronic states, in our DFT code, 19 runs (576 atoms): 38 to 254 s each on one H100.", "relaxations with a learned potential, and not DFT, 7 runs (576 atoms): 4 to 9 s each on one shared H100.", "r²SCAN relaxation of the defect in the dipole's cell, with a search for lower electronic states, in our DFT code (576 atoms): 1,913 s on 32 vCPUs (AMD EPYC 9755).", "r²SCAN relaxation of the host after the guest has left, in the dipole's cell, with a search for lower electronic states, in our DFT code (576 atoms): 56 s on one H100.", "HSE06 single point of the defect in the dipole's cell, with a search for lower electronic states, in our DFT code, 4 runs (576 atoms): 73 to 76 s each on one H100.", "HSE06 single point of the host alone in the dipole's cell, with a search for lower electronic states, in our DFT code (576 atoms): 66 s on one H100.", "r²SCAN relaxation of carriers that the clean core traps, in the dipole's cell, with a search for lower electronic states, in our DFT code, 2 runs (576 atoms): 34 to 206 s each on one H100.", "HSE06 single point of carriers that the clean core traps, in the dipole's cell, with a search for lower electronic states, in our DFT code (576 atoms): 61 s on one H100.", "dielectric-dependent r²SCAN hybrid single point of the defect in the dipole's cell, with a search for lower electronic states, in our DFT code (576 atoms): 104 s on one H100.", "dielectric-dependent r²SCAN hybrid single point of the host alone in the dipole's cell, with a search for lower electronic states, in our DFT code (576 atoms): 89 s on one H100.", "r²SCAN relaxation of the host alone in the perfect supercell, with a search for lower electronic states, in our DFT code (576 atoms): 31 s on one H100.", "r²SCAN relaxation of the defect in the perfect supercell, with a search for lower electronic states, in our DFT code, 3 runs (576 atoms): 38 to 46 s each on one H100.", "HSE06 single point of the defect in the perfect supercell, with a search for lower electronic states, in our DFT code (576 atoms): 77 s on one H100.", "HSE06 single point of the host alone in the perfect supercell, with a search for lower electronic states, in our DFT code (576 atoms): 67 s on one H100.", "dielectric-dependent r²SCAN hybrid single point of the defect in the perfect supercell, with a search for lower electronic states, in our DFT code (576 atoms): 111 s on one H100.", "dielectric-dependent r²SCAN hybrid single point of the host alone in the perfect supercell, with a search for lower electronic states, in our DFT code (576 atoms): 93 s on one H100."]}